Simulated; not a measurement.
{"title": "Next cycle's ligand exchange, on α-cristobalite SiO₂(101) with 4.9 single silanols per nm²: first ZrCl₄ binds at O–H and loses Cl as HCl; then H₂O replaces the grafted group's Cl with OH, releasing HCl (three times); and in this step SiH(NMe₂)₃ binds at the grafted group's O–H and loses NMe₂ as HNMe₂", "sort": "next cycle's ligand exchange", "process": "Steps of this sort occur in a precursor's half-cycle of atomic layer deposition. These molecules and this surface are one of many combinations that were calculated for comparison, and need not be a working process.", "equation": "Zr–O–H* + SiH(NMe₂)₃ → Zr–O–SiH(NMe₂)₂* + HNMe₂", "notation": "A star marks what is bound to the surface. The atoms before a grafted atom count the surface's hydrogens that its ligands have taken, and it may be bonded to more. NMe₂ is dimethylamido.", "surface": "α-cristobalite SiO₂(101) with 4.9 single silanols per nm², carrying the product of O–H* + ZrCl₄ → O–ZrCl₃* + HCl, and then of O–ZrCl₃* + H₂O → O–ZrCl₂(OH)* + HCl, and then of O–ZrCl₂(OH)* + H₂O → O–ZrCl(OH)₂* + HCl, and then of O–ZrCl(OH)₂* + H₂O → O–Zr(OH)₃* + HCl. Its Zr atom is bonded to one O and one OH of the face's own", "molecules": ["ZrCl₄, zirconium tetrachloride", "H₂O, water", "SiH(NMe₂)₃, tris(dimethylamino)silane (3DMAS)", "HNMe₂, dimethylamine"], "series": [{"series": "on α-cristobalite SiO₂(101) with 4.9 single silanols per nm²: first ZrCl₄ binds at O–H and loses Cl as HCl; then H₂O replaces the grafted group's Cl with OH, releasing HCl (three times); and in this step a precursor of Si binds at the grafted group's O–H and loses NMe₂ as HNMe₂", "what_changes": "the rest of the precursor", "here": "SiH(NMe₂)₃"}, {"series": "on α-cristobalite SiO₂(101) with 4.9 single silanols per nm², at a grafted M–OH: SiH(NMe₂)₃ binds at O–H and loses NMe₂ as HNMe₂", "what_changes": "the hydroxide or amide that is grafted beneath", "here": "Zr(OH)₃"}], "method": {"slab": "The slab was cut from the bulk crystal, with two sheets of tetrahedra. Its lowest layers are held at the bulk's places, and their cut bonds are capped with H. Its top was annealed with the learned potential PET-MAD-S 1.6, and r²SCAN+rVV10 then chose among several forms. The cell has r²SCAN+rVV10's own lattice constants. For this record DFT relaxed all but the 40 held atoms of the slab's 118 (ZrSi₃₂H₁₈O₆₇), in a periodic cell of 12.86 by 12.86 Å at 99° (1.63 nm²) that is 27.5 Å high. Any DFT that went into making the slab beforehand, as for its lattice constants, was done in our DFT code, another plane-wave PAW code.", "dft": "Plane-wave PAW DFT in VASP 6.6.1, with a cutoff of 500 eV, the Γ point alone, Gaussian smearing of 0.01 eV and a dipole correction. Each gas is one molecule in a box, at the same cutoff. The PAW datasets are VASP's C_GW_new, H_GW, N_GW_new, O_GW_new, Si and Zr_sv_GW, whose projectors are applied in real space on slabs. Structures were converged on r²SCAN+rVV10's own forces, to 0.03 eV/Å unless a doubt says otherwise, by our optimiser, in which a learned potential only chooses the next point. Each energy is then a single point from a fresh start, with its total moment held at a whole number. Where a closed shell on a slab had orbitals that polarise easily, or a narrow gap, a start with opposed moments was tried too, and a triplet if that won, if the gap was narrow or, in r²SCAN+rVV10, if one atom had filled and empty levels close together. A molecule with a small gap was tried at other total moments. Other methods began from r²SCAN+rVV10's moments, and on a slab kept an open shell's total. The lowest state is given, and that search can miss a lower one. The values in HSE06-D3(BJ), rev-vdW-DF2 and RPBE are such single points on r²SCAN+rVV10's structures, and not those methods' own minima or saddles. RPBE has no dispersion term, so can put a state that dispersion binds, as it does a large adsorbed molecule, far too high. Short launches in RPBE start each run, seed its spins, and print the charges of r²SCAN+rVV10's orbitals, which they then hold still. Their energies and forces, of which VASP can warn, aren't used.", "search": "Paths were searched with the potential PET-MAD (PET-MAD-S 1.6, learned from r²SCAN without spin), with D3(BJ) added. From 12 choices of reacting atoms it relaxed 224 poses with the bonds half made, tried to climb from 33 of them to saddles, and drove the bonds from 20 other starts, and found 37 paths, repeats included. The choices were of these sorts: at an OH bonded to one Zr, with that group's own hydrogen; at an OH bonded to one Zr, whose proton is passed on by an OH bonded to one Zr; at an OH bonded to one Zr, whose proton is passed on by an OH bonded to one Si and one Zr; at an OH bonded to one Zr, whose proton is passed on by an OH bonded to one Si. A second learned potential made 179 further searches for saddles and relaxed 200 poses of the adsorbed gas. 8 of the lowest paths were then tried in DFT. Each saddle has a negative curvature in DFT, and was followed down on both sides. A lower path, or another reaction altogether, may exist. Any barrier between the gas and the path's start wasn't searched for in DFT.", "zero_point_terms": "They are harmonic, from the vibrations of 19 atoms at and around the reacting bonds, with all the others held. Each is for r²SCAN+rVV10's own states, and needn't suit a method whose value is between others. None is given for a value whose free molecule isn't wholly among those atoms. DFT's are from central differences of 0.03 Å, which soften the turning of an X–H, so that a free H₂'s or HF's reads up to about 200i cm⁻¹. "}, "known_errors": ["This sort of step missed our check against measurements. Against 4 measured apparent activation energies, of silanes with silica's OH and of water with Al–CH₃, with zero-point terms added, r²SCAN+rVV10 was off by 0.27 eV on average (31% of their mean size), and too low in 2. On the same structures the error was 0.26 eV (30%) in HSE06-D3(BJ), 0.28 eV (33%) in rev-vdW-DF2, 0.48 eV (56%) in RPBE. Of 5 differences over 0.3 eV between those cases, r²SCAN+rVV10 had the right sign in 3, and was off by 0.45 eV (55%) on average. One reference was measured in supercritical CO₂, and one is our slope through two measured rates. No barrier of a metal precursor, or on a nitride, was checked. As a rough test of energies, one molecule's ligand exchanges in r²SCAN+rVV10 released this share of a whole cycle's measured heat, which includes the film's condensation: 72% for Al₂O₃. These checks, and any counts of repeated searches, are from calculations in our DFT code, another code. On our DFT code's structures for 81 cases, VASP's barriers and energies differed from that code's by a mean 0.016 eV in r²SCAN+rVV10 (1.4% of their mean size), by 0.009 eV or less in HSE06-D3(BJ) and RPBE (under 1%), and by 0.031 eV in rev-vdW-DF2 (3%). In the 38 quickest of 64 cases that were repeated whole, r²SCAN+rVV10's values differed by a median 0.013 eV (1%). But three of those searches ended with another path or site, and had values up to fourfold, or 1.5 eV, apart.", "In 97 random steps of this kind, searched with one potential, a second search with twice the tries found a path more than 0.1 eV lower, or one with no barrier, in 16, where barriers averaged 0.9 eV. Three slower ones hadn't ended, and neither search can find a mechanism that wasn't among its routes.", "In our DFT code, a finer k-mesh moved barriers and reaction energies by under 0.01 eV on average (under 1%), and by 0.17 eV at most.", "Energies are electronic ones, extrapolated to no smearing, with no zero-point, thermal or entropy terms and no spin–orbit coupling. They hold for this slab and coverage, and the slab's size wasn't varied for this case."], "reacting_bonds": {"site_and_mechanism": "at an OH bonded to one Zr, whose proton is passed on by an OH bonded to one Si", "bonds_to_form": ["H101–N131", "Si119–O116", "H118–O97"], "bonds_to_break": ["O97–H101", "O116–H118"], "bonds_free_to_break_or_stay": ["Si119–N131"]}, "outcome": "Two saddles were found on the path.", "values": [{"quantity": "barrier", "definition": "The energy of saddle 1 less that of the adsorbed complex. It's the path's largest rise from a minimum to a later saddle. The path itself starts 0.25 eV above the latter, and no barrier between those two was calculated. In RPBE, another of the path's saddles or minima gives a larger value, which is the one given.", "eV": {"r²SCAN+rVV10": 0.57, "HSE06-D3(BJ)": 0.7, "rev-vdW-DF2": 0.62, "RPBE": 0.68}, "agreement": "The slab's 3 methods with dispersion span 0.13 eV, or 23% of r²SCAN+rVV10's value.", "zero_point_term_to_add_eV": {"r²SCAN+rVV10": 0.0}}, {"quantity": "saddle's energy from the gas", "definition": "The energy of saddle 1 less that of the reactants apart. It's negative where the saddle lies below the gas's level. In RPBE, another of the path's saddles or minima gives a larger value, which is the one given.", "eV": {"r²SCAN+rVV10": -0.59, "HSE06-D3(BJ)": -0.48, "rev-vdW-DF2": -0.47, "RPBE": 0.98}, "agreement": "The slab's 3 methods with dispersion agree on the sign, and span 0.12 eV, or 20% of r²SCAN+rVV10's value. RPBE, without dispersion, has the opposite sign to r²SCAN+rVV10."}, {"quantity": "reverse barrier", "definition": "The energy of saddle 1 less that of the path's end. It's the largest such rise on the way back from the path's end. In RPBE, another of the path's saddles or minima gives a larger value, which is the one given.", "eV": {"r²SCAN+rVV10": 1.12, "HSE06-D3(BJ)": 1.09, "rev-vdW-DF2": 1.09, "RPBE": 1.19}, "agreement": "The slab's 3 methods with dispersion span 0.03 eV, or 3% of r²SCAN+rVV10's value.", "zero_point_term_to_add_eV": {"r²SCAN+rVV10": -0.06}}, {"quantity": "largest rise", "definition": "Each method's own largest rise from one state to a later one, between the reactants and the products, among the states that it calculated. In r²SCAN+rVV10 it's from the adsorbed complex to saddle 1.", "eV": {"r²SCAN+rVV10": 0.57, "HSE06-D3(BJ)": 0.7, "rev-vdW-DF2": 0.62, "RPBE": 0.98}, "agreement": "The slab's 3 methods with dispersion span 0.13 eV, or 23% of r²SCAN+rVV10's value.", "zero_point_term_to_add_eV": {"r²SCAN+rVV10": 0.0}}, {"quantity": "adsorption energy", "definition": "The energy of the adsorbed complex less that of the reactants apart. It's negative where the gas binds, before it reacts. Only places near the reacting sites were searched.", "eV": {"r²SCAN+rVV10": -1.16, "HSE06-D3(BJ)": -1.18, "rev-vdW-DF2": -1.08, "RPBE": 0.3}, "agreement": "The slab's 3 methods with dispersion agree on the sign, and span 0.10 eV, or 9% of r²SCAN+rVV10's value. RPBE, without dispersion, has the opposite sign to r²SCAN+rVV10."}, {"quantity": "reaction energy", "definition": "The energy of the products apart less that of the reactants apart. It's negative where the step releases energy. The surface after was relaxed from this path's end, and may not be in its lowest form.", "eV": {"r²SCAN+rVV10": -1.18, "HSE06-D3(BJ)": -1.13, "rev-vdW-DF2": -1.06, "RPBE": -0.69}, "agreement": "The slab's 3 methods with dispersion agree on the sign, and span 0.12 eV, or 10% of r²SCAN+rVV10's value. RPBE, without dispersion, has the same sign as r²SCAN+rVV10."}, {"quantity": "reaction energy to the lowest product found", "definition": "The same equation's energy, to the lowest product of a separate search over sites and conformers, which a learned potential proposed and DFT relaxed. No path to that product was calculated. This case's series take this value. Its route or site, before it relaxed: at an OH bonded to one Zr, with that group's own hydrogen. In it O112 is bonded to Si119 and Zr111; Si119 is bonded to H120, O112, N140 and N131. It's the lower of the two in r²SCAN+rVV10, but in RPBE the product of the plain reaction energy lies lower.", "eV": {"r²SCAN+rVV10": -1.39, "HSE06-D3(BJ)": -1.35, "rev-vdW-DF2": -1.27, "RPBE": -0.62}, "agreement": "The slab's 3 methods with dispersion agree on the sign, and span 0.12 eV, or 9% of r²SCAN+rVV10's value. RPBE, without dispersion, has the same sign as r²SCAN+rVV10."}, {"quantity": "reaction energy before anything leaves", "definition": "The energy of the path's end less that of the reactants apart.", "eV": {"r²SCAN+rVV10": -1.7, "HSE06-D3(BJ)": -1.58, "rev-vdW-DF2": -1.55, "RPBE": -0.21}, "agreement": "The slab's 3 methods with dispersion agree on the sign, and span 0.15 eV, or 9% of r²SCAN+rVV10's value. RPBE, without dispersion, has the same sign as r²SCAN+rVV10."}, {"quantity": "desorption energy of what leaves", "definition": "The energy of the products apart less that of the path's end. It includes the surface's relaxation afterwards, and no barrier to it was searched for.", "eV": {"r²SCAN+rVV10": 0.52, "HSE06-D3(BJ)": 0.44, "rev-vdW-DF2": 0.49, "RPBE": -0.48}, "agreement": "The slab's 3 methods with dispersion agree on the sign, and span 0.08 eV, or 15% of r²SCAN+rVV10's value. RPBE, without dispersion, has the opposite sign to r²SCAN+rVV10.", "zero_point_term_to_add_eV": {"r²SCAN+rVV10": -0.08}}], "notes": ["No rate is given, since the barrier or the vibrations that were calculated don't support one.", "HSE06-D3(BJ)'s exact exchange is on VASP's coarser grid (PRECFOCK = Fast). "], "states": {"about": "All of these are r²SCAN+rVV10's, unless a key names another method. An atom's number is its place in the cell, and a bonded neighbour is any atom within about 1.3 times the sum of the covalent radii, which at a saddle can be a mere contact. Energies count from the surface before the step, with any arriving gas far away. An imaginary wavenumber is from DFT's curvature along a direction that the optimiser's model gave, so its size is roughly a lower limit. Stiff vibrations are the harmonic ones above 1300 cm⁻¹, of the atoms around the reacting bonds alone. A slab's gap and edges are those of the whole thin slab at its k-points, surface states and underside included, so they aren't the material's own. Where a molecule has no bound empty level, its LUMO is a state of its box. The dipole is the whole cell's, and is positive where its positive end is on top. Bader's charges are from VASP's smooth valence density, in basins that critic2 found, and in tests lay up to 0.23 e from those of our DFT code (about 6% of Si's, and 10% of H's). ", "in_order": [{"state": "the surface before the step", "is": "a minimum", "lengths_Å": {"H118–O97": 3.05, "O97–H101": 0.98, "O116–H118": 0.96}, "stiff_vibrations_per_cm": [3360, 3800], "bonded_neighbours_Å": {"O97": "H101 0.98, Si73 1.61", "H101": "O97 0.98", "O116": "H118 0.96, Zr111 2.05", "H118": "O116 0.96"}, "bader_charges_e": {"O97": -1.52, "H101": 0.69, "O116": -1.35, "H118": 0.68}, "gap_eV": {"r²SCAN+rVV10": 6.41, "HSE06-D3(BJ)": 7.47}, "band_edges_from_the_vacuum_eV": {"r²SCAN+rVV10": {"highest_filled": -7.67, "lowest_empty": -1.26}, "HSE06-D3(BJ)": {"highest_filled": -8.6, "lowest_empty": -1.13}}, "dipole_e_Å": 0.38}, {"state": "the arriving gas", "is": "a molecule of SiC₆H₁₉N₃", "lengths_Å": {"Si119–N131": 1.72}, "bonded_neighbours_Å": {"Si119": "H120 1.49, N122 1.71, N140 1.72, N131 1.72", "N131": "C132 1.45, C130 1.45, Si119 1.72"}, "bader_charges_e": {"Si119": 2.98, "N131": -1.56}, "homo_lumo_gap_eV": {"r²SCAN+rVV10": 4.68, "HSE06-D3(BJ)": 5.06}}, {"state": "the adsorbed complex", "is": "a minimum off the path, the lowest that was found with the gas whole, which may lie at another site", "energy_eV": -1.16, "lengths_Å": {"Si119–N131": 1.74, "N131–H115": 1.76, "N122–H103": 1.83}, "bonded_neighbours_Å": {"H103": "O100 1.00", "H115": "O114 1.00", "Si119": "H120 1.48, N140 1.70, N131 1.74, N122 1.75", "N122": "C121 1.46, C123 1.46, Si119 1.75", "N131": "C132 1.46, C130 1.46, Si119 1.74"}, "bader_charges_e": {"H103": 0.67, "H115": 0.66, "Si119": 2.96, "N122": -1.55, "N131": -1.53, "sum over the atoms from the gas": 0.13}, "gap_eV": {"r²SCAN+rVV10": 4.09, "HSE06-D3(BJ)": 4.83}, "dipole_e_Å": 0.61}, {"state": "the path's start", "is": "a minimum", "energy_eV": -0.91, "lengths_Å": {"H101–N131": 2.91, "Si119–O116": 3.05, "H118–O97": 2.75, "O97–H101": 1.0, "O116–H118": 0.97, "Si119–N131": 1.7}, "other_bonds_since_the_reactants": "Zr111–N140 formed"}, {"state": "saddle 1", "is": "a saddle", "energy_eV": -0.59, "lengths_Å": {"H101–N131": 1.95, "Si119–O116": 2.4, "H118–O97": 2.37, "O97–H101": 0.98, "O116–H118": 0.96, "Si119–N131": 1.74}, "angles_deg": {"O97–H101–N131": 160, "Si119–N131–H101": 89, "H118–O116–Si119": 125, "N131–Si119–O116": 80, "H101–O97–H118": 69, "O116–H118–O97": 110}, "bonded_neighbours_Å": {"O97": "H101 0.98, Si73 1.62", "H101": "O97 0.98", "O116": "H118 0.96, Zr111 2.04", "H118": "O116 0.96", "Si119": "H120 1.48, N122 1.73, N131 1.74, N140 1.82", "N131": "C132 1.46, C130 1.47, Si119 1.74"}, "bader_charges_e": {"O97": -1.51, "H101": 0.67, "O116": -1.35, "H118": 0.66, "Si119": 2.96, "N131": -1.54}, "gap_eV": {"r²SCAN+rVV10": 4.12, "HSE06-D3(BJ)": 5.0}, "dipole_e_Å": 0.67, "other_bonds_since_the_reactants": "Zr111–N140 formed"}, {"state": "intermediate 1", "is": "a minimum", "energy_eV": -0.69, "lengths_Å": {"H101–N131": 1.76, "Si119–O116": 1.92, "H118–O97": 2.02, "O97–H101": 1.0, "O116–H118": 0.97, "Si119–N131": 1.78}, "other_bonds_since_the_reactants": "Zr111–N140 formed"}, {"state": "saddle 2", "is": "a saddle", "energy_eV": -0.62, "lengths_Å": {"H101–N131": 1.3, "Si119–O116": 1.87, "H118–O97": 1.67, "O97–H101": 1.18, "O116–H118": 0.99, "Si119–N131": 1.85}, "angles_deg": {"O97–H101–N131": 169, "Si119–N131–H101": 95, "H118–O116–Si119": 110, "N131–Si119–O116": 83, "H101–O97–H118": 76, "O116–H118–O97": 144}, "imaginary_wavenumber_per_cm": 468, "bonded_neighbours_Å": {"O97": "H101 1.18, Si73 1.59", "H101": "O97 1.18, N131 1.30", "O116": "H118 0.99, Si119 1.87, Zr111 2.13", "H118": "O116 0.99", "Si119": "H120 1.49, N122 1.77, N131 1.85, N140 1.87, O116 1.87", "N131": "H101 1.30, C130 1.47, C132 1.47, Si119 1.85"}, "bader_charges_e": {"O97": -1.52, "H101": 0.6, "O116": -1.44, "H118": 0.68, "Si119": 2.98, "N131": -1.44}, "gap_eV": {"r²SCAN+rVV10": 3.49, "HSE06-D3(BJ)": 4.5}, "dipole_e_Å": 0.75, "other_bonds_since_the_reactants": "Zr111–N140 formed"}, {"state": "the path's end", "is": "a minimum", "energy_eV": -1.7, "lengths_Å": {"H101–N131": 1.02, "Si119–O116": 1.65, "H118–O97": 1.0, "O97–H101": 2.06, "O116–H118": 1.66, "Si119–N131": 2.22}, "bonded_neighbours_Å": {"O97": "H118 1.00, Si73 1.62", "H101": "N131 1.02", "O116": "Si119 1.65, Zr111 2.11", "H118": "O97 1.00", "Si119": "H120 1.49, O116 1.65, N122 1.72, N140 1.91, N131 2.22", "N131": "H101 1.02, C130 1.46, C132 1.47, Si119 2.22"}, "bader_charges_e": {"O97": -1.54, "H101": 0.47, "O116": -1.49, "H118": 0.71, "Si119": 2.98, "N131": -1.24}, "gap_eV": {"r²SCAN+rVV10": 3.87, "HSE06-D3(BJ)": 4.7}, "dipole_e_Å": 0.48, "other_bonds_since_the_reactants": "Zr111–N140 formed"}, {"state": "the surface after the step", "is": "a minimum", "lengths_Å": {"Si119–O116": 1.62, "H118–O97": 0.98, "O116–H118": 1.77}, "stiff_vibrations_per_cm": [2213, 3388], "bonded_neighbours_Å": {"O97": "H118 0.98, Si73 1.62", "O116": "Si119 1.62, Zr111 2.10", "H118": "O97 0.98", "Si119": "H120 1.48, O116 1.62, N122 1.69, N140 1.80"}, "bader_charges_e": {"O97": -1.5, "O116": -1.5, "H118": 0.68, "Si119": 2.99}, "gap_eV": {"r²SCAN+rVV10": 4.21, "HSE06-D3(BJ)": 5.27}, "band_edges_from_the_vacuum_eV": {"r²SCAN+rVV10": {"highest_filled": -5.4, "lowest_empty": -1.18}, "HSE06-D3(BJ)": {"highest_filled": -6.08, "lowest_empty": -0.81}}, "dipole_e_Å": 0.7, "other_bonds_since_the_reactants": "Zr111–N140 formed"}, {"state": "the leaving gas", "is": "a molecule of C₂H₇N", "lengths_Å": {"H101–N131": 1.01}, "bonded_neighbours_Å": {"H101": "N131 1.01", "N131": "H101 1.01, C130 1.45, C132 1.45"}, "bader_charges_e": {"H101": 0.4, "N131": -1.14}, "homo_lumo_gap_eV": {"r²SCAN+rVV10": 5.13, "HSE06-D3(BJ)": 5.61}}]}, "structures": {"about": "Positions in Å of the reacting groups and the atoms that hold them, with the vacuum along +z. The slab is periodic in its plane, so two bonded atoms may be printed a cell apart. The minima and saddles are r²SCAN+rVV10's.", "the path's start": "Si73 4.99 7.41 12.41; O97 5.30 7.88 13.92; H101 4.66 8.50 14.37; Zr111 2.71 11.33 15.44; O116 3.45 9.48 14.87; H118 2.89 9.19 14.13; Si119 5.75 9.77 16.85; H120 6.16 10.04 15.44; C121 8.37 10.65 17.12; N122 7.22 9.96 17.69; C123 7.46 9.47 19.03; H124 8.62 11.55 17.70; H125 8.17 10.95 16.09; H126 9.25 10.00 17.10; H127 6.58 8.92 19.39; H128 7.66 10.29 19.73; H129 8.32 8.79 19.06; C130 6.02 7.10 17.15; N131 5.11 8.24 17.23; C132 3.73 7.81 17.27; H133 7.06 7.43 17.11; H134 5.81 6.50 16.25; H135 5.89 6.45 18.03; H136 3.49 7.17 16.41; H137 3.04 8.65 17.23; H138 3.54 7.23 18.18; C139 3.97 10.97 18.54; N140 4.56 11.08 17.18; C141 5.32 12.37 17.18; H142 3.40 10.05 18.64; H143 3.29 11.80 18.72; H144 4.76 10.99 19.31; H145 6.06 12.38 17.99; H146 5.85 12.51 16.23; H147 4.63 13.20 17.32", "saddle 1": "Si73 5.01 7.38 12.36; O97 5.34 8.02 13.81; H101 4.95 7.78 14.68; Zr111 2.50 11.40 15.48; O116 3.34 9.58 15.11; H118 3.34 9.22 14.21; Si119 5.16 9.41 16.67; H120 5.84 9.97 15.48; C121 7.76 10.12 17.43; N122 6.53 9.40 17.71; C123 6.53 8.79 19.02; H124 7.92 10.96 18.13; H125 7.75 10.53 16.42; H126 8.63 9.46 17.50; H127 5.61 8.23 19.18; H128 6.61 9.55 19.82; H129 7.38 8.10 19.14; C130 5.66 6.70 16.85; N131 4.67 7.75 16.61; C132 3.31 7.20 16.67; H133 6.67 7.09 16.77; H134 5.53 5.90 16.10; H135 5.53 6.24 17.84; H136 3.18 6.41 15.93; H137 2.57 7.97 16.47; H138 3.13 6.75 17.66; C139 3.26 10.22 18.48; N140 4.03 10.70 17.30; C141 4.82 11.88 17.72; H142 2.64 9.36 18.21; H143 2.59 11.02 18.82; H144 3.93 9.95 19.30; H145 5.46 11.65 18.58; H146 5.46 12.22 16.90; H147 4.14 12.69 17.98", "saddle 2": "Si73 4.89 7.39 12.37; O97 4.84 8.03 13.82; H101 4.90 7.75 14.97; Zr111 2.61 11.48 15.51; O116 3.59 9.59 15.39; H118 3.77 9.09 14.55; Si119 5.06 9.50 16.54; H120 5.97 10.08 15.51; C121 7.61 10.08 17.64; N122 6.35 9.39 17.75; C123 6.22 8.69 19.00; H124 7.74 10.85 18.42; H125 7.70 10.57 16.67; H126 8.45 9.38 17.74; H127 5.30 8.10 19.03; H128 6.20 9.37 19.87; H129 7.06 7.99 19.16; C130 6.05 6.80 16.53; N131 4.89 7.68 16.27; C132 3.64 6.97 16.58; H133 6.97 7.35 16.33; H134 5.99 5.94 15.86; H135 6.06 6.45 17.57; H136 3.55 6.07 15.97; H137 2.78 7.61 16.37; H138 3.61 6.67 17.64; C139 3.21 10.29 18.45; N140 4.03 10.84 17.35; C141 4.85 11.94 17.89; H142 2.60 9.45 18.09; H143 2.53 11.05 18.83; H144 3.85 9.94 19.27; H145 5.47 11.60 18.73; H146 5.51 12.34 17.12; H147 4.19 12.75 18.24", "the path's end": "Si73 4.86 7.50 12.32; O97 4.96 8.34 13.70; H101 5.39 7.42 15.49; Zr111 2.65 11.36 15.53; O116 3.54 9.44 15.58; H118 4.22 8.64 14.29; Si119 4.28 9.25 17.05; H120 5.74 9.25 17.30; C121 3.81 8.48 19.66; N122 3.32 8.57 18.30; C123 1.92 8.26 18.17; H124 3.26 9.15 20.34; H125 4.87 8.75 19.71; H126 3.71 7.46 20.05; H127 1.60 8.33 17.13; H128 1.29 8.95 18.76; H129 1.70 7.24 18.53; C130 5.69 6.55 17.30; N131 4.84 7.23 16.33; C132 3.70 6.37 15.94; H133 6.55 7.18 17.54; H134 6.05 5.58 16.93; H135 5.11 6.37 18.22; H136 4.04 5.43 15.48; H137 3.06 6.90 15.23; H138 3.12 6.14 16.83; C139 3.54 11.58 18.63; N140 4.13 11.14 17.36; C141 5.41 11.84 17.19; H142 2.60 11.05 18.82; H143 3.32 12.65 18.59; H144 4.22 11.40 19.47; H145 6.09 11.63 18.03; H146 5.92 11.53 16.28; H147 5.25 12.92 17.15"}, "run_times": ["search for the lowest product with the learned potential PET-MAD and D3(BJ), 5 runs (117 to 147 atoms): 646 to 877 s each on 16 vCPUs (AMD EPYC).", "first guesses at the step's saddles with the learned potential PET-MAD and D3(BJ), 5 runs (117 to 147 atoms): 393 to 599 s each on 16 vCPUs (AMD EPYC, Intel Xeon).", "relaxations with a learned potential, and not DFT, 6 runs (115 to 147 atoms): 37 to 69 s each on one shared H100.", "checks of the proposed structures with the learned potential PET-MAD and D3(BJ), 6 runs (117 to 147 atoms): 30 to 1,448 s each on 8 vCPUs (AMD EPYC, Intel Xeon).", "r²SCAN+rVV10 relaxation in VASP, with the learned potential PET-MAD choosing the steps, 29 runs (112 to 147 atoms): 310 to 1,035 s each on 32 vCPUs (AMD EPYC, Intel Xeon).", "r²SCAN+rVV10 single point in VASP, after a rough start in RPBE, 34 runs (112 to 147 atoms): 266 to 1,363 s each on 32 vCPUs (AMD EPYC, Intel Xeon).", "r²SCAN+rVV10 relaxation of a molecule in VASP, with the learned potential PET-MAD choosing the steps, 5 runs (3 to 29 atoms): 92 to 1,168 s each on 8 vCPUs (AMD EPYC, Intel Xeon).", "r²SCAN+rVV10 single point of a molecule in VASP, after a rough start in RPBE, 5 runs (3 to 29 atoms): 86 to 243 s each on 8 vCPUs (AMD EPYC, Intel Xeon).", "search for the step's paths with the learned potential PET-MAD and D3(BJ) (147 atoms): 5,246 s on 16 vCPUs (AMD EPYC).", "searches for saddles and their ends with a learned potential, and not DFT, 3 runs (147 atoms): 35 to 328 s each on one shared H100.", "turning groups about their bonds, with no energies: 2 s on 4 vCPUs (Intel Xeon).", "r²SCAN+rVV10 search for saddles and their ends in VASP, with the learned potential PET-MAD choosing the steps, 3 runs (147 atoms): 4,519 to 13,333 s each on 32 vCPUs (AMD EPYC, Intel Xeon).", "rev-vdW-DF2 single point in VASP, after a rough start in RPBE, 7 runs (118 to 147 atoms): 212 to 1,195 s each on 16 vCPUs (AMD EPYC, Intel Xeon).", "RPBE single point in VASP, after a rough start in RPBE, 7 runs (118 to 147 atoms): 189 to 741 s each on 16 vCPUs (AMD EPYC, Intel Xeon).", "HSE06-D3(BJ) single point in VASP, after a rough start in RPBE, 7 runs (118 to 147 atoms): 555 to 2,598 s each on 32 vCPUs (AMD EPYC, Intel Xeon).", "rev-vdW-DF2 single point of a molecule in VASP, after a rough start in RPBE, 2 runs (10 to 29 atoms): 47 to 4,608 s each on 8 vCPUs (AMD EPYC).", "RPBE single point of a molecule in VASP, after a rough start in RPBE, 2 runs (10 to 29 atoms): 26 to 1,524 s each on 8 vCPUs (AMD EPYC).", "HSE06-D3(BJ) single point of a molecule in VASP, after a rough start in RPBE, 2 runs (10 to 29 atoms): 59 to 166 s each on 8 vCPUs (AMD EPYC, Intel Xeon).", "r²SCAN+rVV10 force constants by finite differences in VASP, 6 runs (118 to 147 atoms): 3,507 to 22,375 s each on 32 vCPUs (AMD EPYC, Intel Xeon).", "r²SCAN+rVV10 force constants by finite differences in VASP, 2 runs (10 to 29 atoms): 1,650 to 5,513 s each on 8 vCPUs (AMD EPYC)."]}